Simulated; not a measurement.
{"formula": "NaIO4", "space_group": "I4_1/a", "property": "the electronic and static permittivities, Born charges and optical vibrations at Γ", "method": {"name": "the dielectric response, starting from the crystal as relaxed in r²SCAN+rVV10", "program": "our DFT code", "run_in": "r²SCAN+rVV10", "as_run": ["Our DFT code calculated the response to a field by perturbation theory in r²SCAN, and the vibrations at Γ from displacements in r²SCAN+rVV10, for the relaxed crystal."], "by_quantity": ["birefringence: r²SCAN, of the electrons alone, at long wavelengths; in size", "electronic permittivity: r²SCAN", "refractive index: r²SCAN, of the electrons alone, at long wavelengths"], "in_general": "Perturbation theory gives the electronic permittivity and, except in most magnets, the Born charges. Where it can't take the ground state's functional, another stands in. Harmonic vibrations give the ions' part. Against measurements, r²SCAN's electronic permittivity was typically 5% off (HSE06's 2%), at worst 31% high or 66% low, and the top frequency 3%. Across 120 crystals, r²SCAN's static permittivity was typically 4% off below 20, and 21% above. Our DFT code gives the electrons' response and force constants. A repeat uses VASP. Our own scripts take slopes where runs give only forces or Berry phases, impose symmetry and sum rules, find the modes, and apply Gonze and Lee's formulas."}, "notes": ["Our DFT code calculated the response to a field by perturbation theory in r²SCAN, and the vibrations at Γ from displacements in r²SCAN+rVV10, for the relaxed crystal."], "values": {"electronic_permittivity": "3.07 (in r²SCAN)", "static_permittivity": 8.1, "refractive_index": "1.751 (in r²SCAN)", "birefringence": "0.05 (in r²SCAN)", "lowest_optical_vibration_at_Γ_in_cm⁻¹": 101, "highest_vibration_at_Γ_without_the_longitudinal_shift_in_cm⁻¹": 849, "highest_vibration_at_Γ_with_the_longitudinal_shift_in_cm⁻¹": 874}, "structure": {"origin_choice": 2, "cell": {"a": 5.265, "c": 11.686}, "sites": [["Na", "4a", 0, 0.25, 0.125], ["I", "4b", 0, 0.25, 0.625], ["O", "16f", 0.1548, 0.0117, 0.7074]], "relaxed_in": "r²SCAN+rVV10", "starting_structure": "a measured one from the Crystallography Open Database"}, "notes_on_the_results": {"notes": ["Electronic permittivity ε∞, with the ions held: 3.01 in the plane of a and b and 3.18 along c, with a mean of 3.07. Well below the gap and above the vibrations, the mean gives a refractive index of 1.751, and the birefringence is 0.050, with the higher index for a field along c.", "Born charges in e, as means over directions: Na +1.28, I +3.87 (principal values +3.51, +3.51 and +4.57), O −1.29 (principal values −1.74, −1.12 and −1.00).", "Static permittivity, with the ions free and the cell held: 7.89 in the plane of a and b and 8.49 along c, with a mean of 8.09. Of the 5.02 that the ions add to the mean, 1.87 comes from the vibration at 129 cm⁻¹ (kinetic energy 85% O and 15% Na), 1.29 from that at 219 cm⁻¹ (85% O and 13% I) and 0.61 from that at 177 cm⁻¹ (74% Na and 17% O). The polar vibrations' mean frequency, weighted by what each adds and taken over inverse squares, is 167 cm⁻¹.", "Optical vibrations at Γ, without the longitudinal shift, run from 101 to 849 cm⁻¹, and number 33. The lowest one's kinetic energy is 70% I, 16% O and 14% Na, and the highest one's 84% O and 16% I. With the field that a long polar wave brings, the highest frequency in any direction is 874 cm⁻¹."]}, "run_times": {"this_calculation": ["Our DFT code, r²SCAN+rVV10 finite-difference Γ-point phonons with their ground state (12 atoms, 5×5×5 k-mesh): 8.9 min on 16 vCPUs (AMD EPYC).", "Our DFT code, r²SCAN DFPT permittivity and Born charges with their ground state (12 atoms, 5×5×5 k-mesh, 6×6×6 k-mesh for the field's response in a reduced basis): 71 s on 16 vCPUs (AMD EPYC).", "Together these used 2.7 vCPU-hours."]}}